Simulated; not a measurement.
{"formula": "CsGaHP3O10", "space_group": "Pca2_1", "property": "effective masses", "method": {"name": "r²SCAN without spin–orbit coupling or phonons, as the bare bands' conductivity masses, averaged over each edge's carriers at 300 K", "program": "The DFT code and BoltzTraP2 26.3.1", "known_error": "We have no test on bands as narrow as its holes', whose masses depend strongly on the functional, and whose real carriers often hop as small polarons, while in our tests the electrons' masses of 12 semiconductors were 8% off HSE06's."}, "notes": ["A carrier's mass is the harmonic mean over directions.", "The distance to the next band is the least at one k-point, among the states within 0.1 eV of the edge.", "A density-of-states mass gives the effective density of states at 300 K, and can lie under the conductivity mass where a band isn't parabolic.", "Values are capped at 50 mₑ. A heavier mass is only rough, and the interpolation's noise can make it far too light.", "The remaining notes are on the crystal's structure and ground state.", "The gap in r²SCAN is typically 20 to 30% too narrow, by our tests."], "structure": {"cell": {"a": 11.796, "b": 4.976, "c": 15.749}, "sites": [["Cs", "4a", 0.1205, 0.0278, 0], ["Ga", "4a", 0.1847, 0.0007, 0.2656], ["H", "4a", 0.1352, 0.4874, 0.5091], ["P", "4a", 0.0663, 0.7589, 0.7603], ["P", "4a", 0.0983, 0.5063, 0.3736], ["P", "4a", 0.2384, 0.5, 0.6514], ["O", "4a", 0.0216, 0.5477, 0.8285], ["O", "4a", 0.0308, 0.0827, 0.2259], ["O", "4a", 0.0662, 0.4495, 0.4677], ["O", "4a", 0.1123, 0.5778, 0.6864], ["O", "4a", 0.1245, 0.801, 0.3636], ["O", "4a", 0.1603, 0.9105, 0.803], ["O", "4a", 0.1768, 0.6821, 0.1947], ["O", "4a", 0.1872, 0.3156, 0.3408], ["O", "4a", 0.2325, 0.5454, 0.5567], ["O", "4a", 0.2459, 0.2042, 0.1711]], "relaxed_in": "r²SCAN", "starting_structure": "a calculated one from the Materials Project"}, "values": {"electron_mass_mₑ": 0.51, "electron_masses_by_direction_mₑ": {"along b": 0.49, "along a": 0.5, "along c": 0.54}, "electron_density_of_states_mass_mₑ": 0.51, "effective_density_of_conduction_states_at_300_K_per_cm3": 9.2e+18, "conduction_bottom_at": "Γ", "distance_to_the_next_conduction_band_eV": 0.44, "hole_mass_mₑ": 27, "hole_masses_by_direction_mₑ": {"along b": 14, "along c": 31, "along a": "over 50"}, "hole_density_of_states_mass_mₑ": 14, "effective_density_of_valence_states_at_300_K_per_cm3": 1.3e+21, "valence_top_at": "Γ", "distance_to_the_next_valence_band_eV": 0.0}, "ground_state": {"method": "r²SCAN", "program": "dft", "energy_above_hull_meV_per_atom": 0, "magnetic_order": "none"}, "notes_on_the_results": {"notes": ["Holes, whose edge lies at Γ: 14.3 mₑ along b, 31.4 along c and 98 along a, with a harmonic mean of 26.8. Their density-of-states mass, with all bands and valleys, is 14.0 mₑ. At the edge's own wavevector, the next band lies 0.02 eV lower. Among the states within 0.1 eV of the edge, that vertical distance falls to zero."]}, "run_times": {"this_property": ["r²SCAN single point with band energies, 6 runs (64 atoms, 12 k-points): from 36 s (bands at 18 k-points) to 10 min (bands at 320 k-points) on 16 vCPUs (Intel Xeon), summing to 29 min.", "BoltzTraP2, band interpolation and Boltzmann transport (64 atoms, 14 bands, 248 irreducible k-points): 7 s on 4 vCPUs (AMD EPYC).", "Together these used 7.6 vCPU-hours."]}}